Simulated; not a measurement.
{"title": "Selective deposition: binding and first reactions of SiH₃Cl [chlorosilane] on Ge(100)-(2×1), with one H on each dimer atom", "notation": "A star marks what is bound to the surface.", "series": [{"series": "Selective deposition: SiH₃Cl [chlorosilane] on each surface", "what_changes": "the surface"}, {"series": "Selective deposition: each precursor on Ge(100)-(2×1), with one H on each dimer atom", "what_changes": "the precursor"}], "method": {"slab": "The slab was cut from the bulk crystal, with 7 atomic layers and an H-capped back. The lowest 2 layers and their H are held. For this record DFT relaxed all but the 32 held atoms of the slab's 80 (Ge₅₆H₂₄), in a periodic cell of 11.31 by 11.31 Å at 90° (1.28 nm²) that is 27.5 Å high.", "dft": "Plane-wave PAW DFT, with a cutoff of 510 eV (around which the plane waves fade out), a 2×2 mesh of k-points shifted from Γ by 0.5 and 0.5 of a step, Gaussian smearing of 0.01 eV and a dipole correction. Each gas is one molecule in a box, at the same cutoff. Structures were converged on r²SCAN+rVV10's own forces, to 0.03 eV/Å unless a doubt says otherwise, by our optimiser, in which a learned potential only chooses the next point. Each energy is then a single point with a search for lower electronic states, magnetic ones included. The values in HSE06-D3(BJ), optB88-vdW, rev-vdW-DF2 and ωB97M-V are such single points on r²SCAN+rVV10's structures, and not those methods' own minima or saddles.", "search_for_poses": "Poses of the whole molecule were proposed by the learned potential PET-MAD-S 1.6.0 and another learned potential, from 208 starts and by brief heating. DFT relaxed 6 of the lowest. The bound state is the lowest that stayed whole, of those and of the reactions' own starts, and a lower one may exist.", "search_for_reactions": "The sorts of reaction were chosen by rule, from the molecule's groups and the face's sites. Each was searched with the potential PET-MAD (PET-MAD-S 1.6, learned from r²SCAN without spin), with D3(BJ) added, from many docked starts at a few sites of each kind and from the lowest poses, by climbing from half-made bonds and by driving them. A second search with a learned potential proposed further paths. DFT followed the likeliest paths of the likeliest sorts, going by their tops and by how firmly their products are held. A product is its own path's, and a lower one may lie at another site. A saddle has a negative curvature in DFT, and was followed down on both sides. No barrier was searched for between the gas, the bound state and a path's own start. A lower path, or another reaction altogether, may exist.", "warnings": "The optimiser's points go through the program's interface for dynamics, which can warn of a trajectory's energy whenever the search jumps to an unrelated structure. A real change of electronic state at a given structure shows against its single point, and is then listed as a doubt.", "states": "All of these are r²SCAN+rVV10's, unless a key names another method. An atom's number is its place in the cell, and a bonded neighbour is any atom within about 1.3 times the sum of the covalent radii, which at a saddle can be a mere contact. Energies count from the surface before the step, with any arriving gas far away. An imaginary wavenumber is from DFT's curvature along a direction that the optimiser's model gave, so its size is a lower limit. Bader's charges are left out where their basins were doubtful, and on a slab with covalent bonds between like atoms, where their signs can mislead. Löwdin's are on another scale, and are too positive by the electrons that their orbitals miss, as their mean shows. A slab's gap and edges are those of the whole thin slab at its k-points, surface states and underside included, so they aren't the material's own. Those points omit Γ, so they can overstate even the slab's gap, and serve only to compare states. Where a molecule has no bound empty level, its LUMO is a state of its box. The dipole is the whole cell's, and is positive where its positive end is on top. Lists of vibrations hold the other atoms still, and so can give a smaller imaginary one. Positions are those of the molecule and the atoms that hold it, with the vacuum along +z."}, "known_errors": ["This method's transition states missed our check against measurements: r²SCAN+rVV10 put 18 of 19, mostly of small molecules on silicon and metals, lower against the gas than experiments do, and was off by 0.38 eV on average (76% of their mean size, or 3.7 decades in a rate at 250 °C), and rev-vdW-DF2 by 0.30 eV (59%). A second check judged r²SCAN+rVV10's mean errors by pass marks that we fixed beforehand. Its measurements are mostly of small molecules, and its desorptions mostly of weakly bound ones, near 200 K. The 55 free-energy barriers to desorption from metals were 22% off, mostly too high, which passes, but is no better than guessing one value for all (rev-vdW-DF2 was 30% off, mostly too low, and misses). Without Au and Ag r²SCAN+rVV10's error is 32%, which would miss. The 31 on bare oxides and graphite were 18% off, which passes (rev-vdW-DF2 was 29% off, and misses). The 20 prefactors of desorption were 1.5 decades off, mostly too high, which only just passes, but is no better than guessing one value for all. The 16 free-energy barriers to a first reaction on metals were 26% off, mostly too low, which misses (rev-vdW-DF2 was 26% off, mostly too low, and misses). The 14 free-energy barriers to a layer's decomposition on metals were 51% off, mostly too high, which misses, and is no better than guessing one value for all (rev-vdW-DF2 was 50% off, and misses). The worst was four times too high, in a perfect layer that left its fragments no free site, and 3 more layers gave no value. The 10 chances that a precursor reacts at a collision were 4.2 decades off, too high in 8, which misses, and is no better than guessing one value for all (rev-vdW-DF2 was 4.0 decades off, too high in 8, and misses). About half of those references are our estimates from the dose that saturates a face, whereas the calculation is for its best site. The 12 chances that H₂ or CH₄ reacts at a collision with a metal were 1.6 decades off, too high in 12, which passes (rev-vdW-DF2 was 1.0 decades off, too high in 10, and passes). The 43 full layers' densities were 27% off, which misses. On metals the outcome was right for 42 of 43 molecules that react on heating, and 18 of 27 that leave whole, which misses. Another 5 of its slowest cases hadn't ended. No rate was checked for a precursor of Mo, Ru or Hf, on a native oxide, or for any precursor on a layer.", "In r²SCAN+rVV10, 39 bound states moved by 0.02 eV on average (1% of the binding), and by 0.2 eV at most. The tops of 34 fastest reactions moved by 0.11 eV (11% of the barrier): four were lower by 0.1 to 0.5 eV, and three were higher, the worst by 0.8 and 1.2 eV. Once a slower reaction's top fell by 0.5 eV, which made it the fastest. Both searches share their potentials and their rules for sites, so they can miss the same path.", "Outside the rates, energies are electronic ones, extrapolated to no smearing, with no zero-point, thermal or entropy terms and no spin–orbit coupling. They hold for this slab and coverage, and the slab's size wasn't varied for this case.", "The face is one ideal slab, without steps, defects or impurities other than any that its description names, and it carries one such molecule in each cell.", "These are calculated steps on ideal slabs, and no forecast of whether or where a film grows, even where the methods agree. A rule that we built on such steps called 22 of 50 published cases of selective deposition rightly (44%), where always saying “no selectivity” gets 25.", "Our H-terminated Ge(100) is taken to keep all its H, but a dimer's loss of H₂ costs only 1.3 eV on average in r²SCAN+rVV10. So a hot face has some bare dimers, whose reactions are left out, and can outweigh those that are given."], "binding": {"value": {"quantity": "adsorption energy, which is negative where it binds. With its sign turned it's the barrier to desorption, if none lies in the way of adsorption", "eV": {"r²SCAN+rVV10": -0.27, "HSE06-D3(BJ)": -0.41, "optB88-vdW": -0.33, "rev-vdW-DF2": -0.25, "ωB97M-V": -0.35}, "agreement": "The slab's 5 methods with dispersion agree on the sign, and span 0.16 eV, or 59% of r²SCAN+rVV10's value."}, "relaxed_poses_above_the_lowest_in_r²SCAN+rVV10_eV": "0.00, 0.01, 0.01, 0.02, 0.02, 0.02. These are the relaxations' own energies, before any search for a lower magnetic state.", "held_by": "no bond or hydrogen bond, going by distances", "shortest_distances_Å": {"its Si to the face's H": 2.75}, "states": {"the surface alone": {"bonded_neighbours_Å": {"H77": "Ge53 1.54", "H80": "Ge56 1.54"}, "loewdin_charges_e": {"H77": -0.02, "H80": -0.02, "mean of all atoms": 0.03}, "gap_eV": {"r²SCAN+rVV10": 1.39, "HSE06-D3(BJ)": 1.79}, "band_edges_from_the_vacuum_eV": {"r²SCAN+rVV10": {"highest_filled": -4.93, "lowest_empty": -3.54}, "HSE06-D3(BJ)": {"highest_filled": -5.11, "lowest_empty": -3.32}}, "dipole_e_Å": -0.01}, "the free molecule": {"bonded_neighbours_Å": {"Si81": "H82 1.48, H84 1.48, H83 1.48, Cl85 2.05", "Cl85": "Si81 2.05"}, "loewdin_charges_e": {"Si81": 0.8, "Cl85": -0.26, "mean of all atoms": 0.06}, "homo_lumo_gap_eV": {"r²SCAN+rVV10": 7.31, "HSE06-D3(BJ)": 7.87}}, "the bound molecule": {"bonded_neighbours_Å": {"H77": "Ge53 1.54", "H80": "Ge56 1.54", "Si81": "H84 1.48, H82 1.48, H83 1.48, Cl85 2.06", "Cl85": "Si81 2.06"}, "loewdin_charges_e": {"H77": -0.03, "H80": -0.04, "Si81": 0.75, "Cl85": -0.26, "mean of all atoms": 0.03}, "gap_eV": {"r²SCAN+rVV10": 1.39, "HSE06-D3(BJ)": 1.79}, "dipole_e_Å": -0.13}}, "vibrations": {"method": "r²SCAN+rVV10, harmonic, with imaginary wavenumbers written as negative", "moving_atoms": "H3ClSi", "zero_point_energy_less_the_reactants_eV": 0.02, "wavenumbers_per_cm": [2254, 2245, 2219, 939, 930, 916, 682, 678, 533, 164, 97, 80, 43, 36, 24]}, "positions_Å": "Ge53 10.77 6.20 15.26; Ge56 14.69 2.28 15.24; H77 11.15 5.86 16.71; H80 14.33 2.65 16.70; Si81 11.93 3.21 17.90; H82 12.46 1.96 18.48; H83 11.53 3.01 16.49; H84 12.92 4.31 18.02; Cl85 10.25 3.75 18.97"}, "reactions": [{"sort": "a swap of its Cl for the hydrogen of the face's Ge–H", "equation": "Ge–H* + SiH₃Cl → Ge–Cl* + SiH₄", "reacting_bonds": {"where_the_path's_search_began": "at a GeH bonded to three Ge", "bonds_to_form": ["Ge50–Cl85", "Si81–H74"], "bonds_to_break": ["Ge50–H74"], "bonds_free_to_break_or_stay": ["Si81–Cl85"]}, "outcome": "One saddle was found on the path.", "doubts": ["Some of these results are doubtful; see the notes after them."], "values": [{"quantity": "barrier, from the bound molecule to the highest saddle", "eV": {"r²SCAN+rVV10": 1.59, "HSE06-D3(BJ)": 1.62, "optB88-vdW": 1.38, "rev-vdW-DF2": 1.41, "ωB97M-V": 1.7}, "agreement": "The slab's 5 methods with dispersion span 0.32 eV, or 20% of r²SCAN+rVV10's value."}, {"quantity": "energy of the highest saddle, from the reactants apart", "eV": {"r²SCAN+rVV10": 1.31, "HSE06-D3(BJ)": 1.22, "optB88-vdW": 1.05, "rev-vdW-DF2": 1.16, "ωB97M-V": 1.35}, "agreement": "The slab's 5 methods with dispersion agree on the sign, and span 0.30 eV, or 23% of r²SCAN+rVV10's value."}, {"quantity": "reaction energy with all the products on the surface, from the reactants apart", "eV": {"r²SCAN+rVV10": -0.08, "HSE06-D3(BJ)": -0.2, "optB88-vdW": -0.24, "rev-vdW-DF2": -0.13, "ωB97M-V": -0.11}, "agreement": "The slab's 5 methods with dispersion agree on the sign, and span 0.16 eV, about a value near zero."}, {"quantity": "reaction energy with the by-product in the gas, from the reactants apart", "eV": {"r²SCAN+rVV10": 0.08, "HSE06-D3(BJ)": 0.04, "optB88-vdW": -0.03, "rev-vdW-DF2": 0.01, "ωB97M-V": 0.11}, "agreement": "The slab's 5 methods with dispersion lie on both sides of zero, and span 0.14 eV, about a value near zero."}, {"quantity": "desorption energy of the by-product, which includes the surface's relaxation afterwards, with no barrier searched for", "eV": {"r²SCAN+rVV10": 0.17, "HSE06-D3(BJ)": 0.23, "optB88-vdW": 0.21, "rev-vdW-DF2": 0.15, "ωB97M-V": 0.22}, "agreement": "The slab's 5 methods with dispersion agree on the sign, and span 0.08 eV, or 47% of r²SCAN+rVV10's value."}], "states": [{"state": "the path's start", "is": "a minimum", "energy_eV": -0.24, "lengths_Å": {"Ge50–Cl85": 4.04, "Si81–H74": 2.91, "Ge50–H74": 1.54, "Si81–Cl85": 2.06}, "bonded_neighbours_Å": {"Ge50": "H74 1.54, Ge42 2.44, Ge47 2.45, Ge53 2.49", "H74": "Ge50 1.54", "Si81": "H82 1.48, H84 1.48, H83 1.48, Cl85 2.06", "Cl85": "Si81 2.06"}, "loewdin_charges_e": {"Ge50": 0.1, "H74": -0.04, "Si81": 0.77, "Cl85": -0.25, "mean of all atoms": 0.03}, "gap_eV": {"r²SCAN+rVV10": 1.39, "HSE06-D3(BJ)": 1.79}, "dipole_e_Å": 0.14}, {"state": "the saddle", "is": "a saddle", "energy_eV": 1.31, "lengths_Å": {"Ge50–Cl85": 3.1, "Si81–H74": 1.55, "Ge50–H74": 1.86, "Si81–Cl85": 2.99}, "angles_deg": {"H74–Ge50–Cl85": 64, "Si81–Cl85–Ge50": 61, "Ge50–H74–Si81": 131, "Cl85–Si81–H74": 69}, "imaginary_wavenumber_per_cm": 77, "bonded_neighbours_Å": {"Ge50": "H74 1.86, Ge47 2.42, Ge42 2.44, Ge53 2.51", "H74": "Si81 1.55, Ge50 1.86", "Si81": "H83 1.47, H82 1.47, H84 1.49, H74 1.55", "Cl85": "none"}, "loewdin_charges_e": {"Ge50": 0.28, "H74": -0.08, "Si81": 0.68, "Cl85": -0.59, "mean of all atoms": 0.03}, "gap_eV": {"r²SCAN+rVV10": 1.24, "HSE06-D3(BJ)": 1.64}, "dipole_e_Å": -0.02}, {"state": "the path's end", "is": "a minimum", "energy_eV": -0.08, "lengths_Å": {"Ge50–Cl85": 2.2, "Si81–H74": 1.48, "Ge50–H74": 3.38, "Si81–Cl85": 3.54}, "bonded_neighbours_Å": {"Ge50": "Cl85 2.20, Ge47 2.45, Ge42 2.45, Ge53 2.51", "H74": "Si81 1.48", "Si81": "H82 1.48, H83 1.48, H74 1.48, H84 1.48", "Cl85": "Ge50 2.20"}, "loewdin_charges_e": {"Ge50": 0.3, "H74": -0.12, "Si81": 0.55, "Cl85": -0.27, "mean of all atoms": 0.03}, "gap_eV": {"r²SCAN+rVV10": 1.4, "HSE06-D3(BJ)": 1.8}, "dipole_e_Å": -0.2}, {"state": "the surface after the step", "is": "a minimum", "lengths_Å": {"Ge50–Cl85": 2.19}, "bonded_neighbours_Å": {"Ge50": "Cl85 2.19, Ge42 2.45, Ge47 2.45, Ge53 2.51", "Cl85": "Ge50 2.19"}, "loewdin_charges_e": {"Ge50": 0.31, "Cl85": -0.27, "mean of all atoms": 0.03}, "gap_eV": {"r²SCAN+rVV10": 1.4, "HSE06-D3(BJ)": 1.79}, "band_edges_from_the_vacuum_eV": {"r²SCAN+rVV10": {"highest_filled": -5.23, "lowest_empty": -3.83}, "HSE06-D3(BJ)": {"highest_filled": -5.42, "lowest_empty": -3.62}}, "dipole_e_Å": -0.23}, {"state": "the leaving gas", "is": "a molecule of SiH₄", "lengths_Å": {"Si81–H74": 1.48}, "bonded_neighbours_Å": {"H74": "Si81 1.48", "Si81": "H82 1.48, H74 1.48, H84 1.48, H83 1.48"}, "loewdin_charges_e": {"H74": -0.08, "Si81": 0.56, "mean of all atoms": 0.05}, "homo_lumo_gap_eV": {"r²SCAN+rVV10": 8.81, "HSE06-D3(BJ)": 9.02}}], "vibrations_at_its_top": {"method": "r²SCAN+rVV10, harmonic, with imaginary wavenumbers written as negative", "moving_atoms": "H4ClGeSi", "zero_point_energy_less_the_reactants_eV": -0.01, "wavenumbers_per_cm": [2299, 2268, 2185, 1845, 1005, 960, 900, 839, 781, 429, 370, 255, 220, 189, 146, 131, 87, 82, 51, 46, -72]}, "positions_Å": {"the saddle": "Ge42 7.08 6.95 13.97; Ge47 9.99 9.89 14.02; Ge50 9.06 7.90 15.03; Ge53 10.83 6.12 15.22; H74 8.50 7.79 16.80; Si81 9.10 8.39 18.09; H82 10.32 9.16 17.79; H83 8.05 9.06 18.86; H84 9.50 7.12 18.76; Cl85 8.08 10.55 16.30", "the surface after the step": "Ge42 7.13 6.98 13.99; Ge47 9.99 9.84 13.99; Ge50 9.03 7.94 15.19; Ge53 10.80 6.17 15.26; Cl85 8.48 8.49 17.24"}, "notes_on_the_results": {"doubts": ["Another proposed path, which might be lower, came to nothing in DFT. A fragment took another site first."]}}, {"sort": "exchange of its Cl with the face's Ge–H", "equation": "Ge–H* + SiH₃Cl → Ge–SiH₃* + HCl", "reacting_bonds": {"where_the_path's_search_began": "at a GeH bonded to three Ge, with that group's own hydrogen", "bonds_to_form": ["H78–Cl85", "Si81–Ge54"], "bonds_to_break": ["Ge54–H78", "Si81–Cl85"]}, "outcome": "One saddle was found on the path.", "values": [{"quantity": "barrier, from the bound molecule to the highest saddle", "eV": {"r²SCAN+rVV10": 1.69, "HSE06-D3(BJ)": 1.72, "optB88-vdW": 1.56, "rev-vdW-DF2": 1.55, "ωB97M-V": 1.91}, "agreement": "The slab's 5 methods with dispersion span 0.36 eV, or 21% of r²SCAN+rVV10's value."}, {"quantity": "energy of the highest saddle, from the reactants apart", "eV": {"r²SCAN+rVV10": 1.42, "HSE06-D3(BJ)": 1.32, "optB88-vdW": 1.23, "rev-vdW-DF2": 1.3, "ωB97M-V": 1.56}, "agreement": "The slab's 5 methods with dispersion agree on the sign, and span 0.33 eV, or 23% of r²SCAN+rVV10's value."}, {"quantity": "reaction energy with all the products on the surface, from the reactants apart", "eV": {"r²SCAN+rVV10": 0.3, "HSE06-D3(BJ)": 0.11, "optB88-vdW": 0.22, "rev-vdW-DF2": 0.28, "ωB97M-V": 0.3}, "agreement": "The slab's 5 methods with dispersion agree on the sign, and span 0.19 eV, or 63% of r²SCAN+rVV10's value."}, {"quantity": "reaction energy with the by-product in the gas, from the reactants apart", "eV": {"r²SCAN+rVV10": 0.49, "HSE06-D3(BJ)": 0.33, "optB88-vdW": 0.42, "rev-vdW-DF2": 0.42, "ωB97M-V": 0.51}, "agreement": "The slab's 5 methods with dispersion agree on the sign, and span 0.18 eV, or 37% of r²SCAN+rVV10's value."}, {"quantity": "desorption energy of the by-product, which includes the surface's relaxation afterwards, with no barrier searched for", "eV": {"r²SCAN+rVV10": 0.19, "HSE06-D3(BJ)": 0.21, "optB88-vdW": 0.2, "rev-vdW-DF2": 0.15, "ωB97M-V": 0.21}, "agreement": "The slab's 5 methods with dispersion agree on the sign, and span 0.06 eV, or 32% of r²SCAN+rVV10's value."}], "states": [{"state": "the saddle", "is": "a saddle", "energy_eV": 1.42, "lengths_Å": {"H78–Cl85": 2.03, "Si81–Ge54": 2.74, "Ge54–H78": 1.8, "Si81–Cl85": 3.08}, "angles_deg": {"Ge54–H78–Cl85": 135, "Si81–Cl85–H78": 28, "H78–Ge54–Si81": 35, "Cl85–Si81–Ge54": 75}, "imaginary_wavenumber_per_cm": 302, "bonded_neighbours_Å": {"Ge54": "H78 1.80, Ge43 2.43, Ge46 2.45, Ge55 2.50, Si81 2.74", "H78": "Si81 1.62, Ge54 1.80", "Si81": "H84 1.47, H82 1.47, H83 1.49, H78 1.62, Ge54 2.74", "Cl85": "none"}, "loewdin_charges_e": {"Ge54": 0.15, "H78": 0.05, "Si81": 0.64, "Cl85": -0.57, "mean of all atoms": 0.03}, "gap_eV": {"r²SCAN+rVV10": 1.4, "HSE06-D3(BJ)": 1.8}, "dipole_e_Å": -0.07}, {"state": "the path's end", "is": "a minimum", "energy_eV": 0.3, "lengths_Å": {"H78–Cl85": 1.29, "Si81–Ge54": 2.38, "Ge54–H78": 3.9, "Si81–Cl85": 3.48}, "bonded_neighbours_Å": {"Ge54": "Si81 2.38, Ge46 2.46, Ge43 2.46, Ge55 2.50", "H78": "Cl85 1.29", "Si81": "H84 1.48, H82 1.48, H83 1.49, Ge54 2.38", "Cl85": "H78 1.29"}, "loewdin_charges_e": {"Ge54": -0.03, "H78": 0.25, "Si81": 0.44, "Cl85": -0.17, "mean of all atoms": 0.03}, "gap_eV": {"r²SCAN+rVV10": 1.39, "HSE06-D3(BJ)": 1.79}, "dipole_e_Å": -0.05}, {"state": "the surface after the step", "is": "a minimum", "lengths_Å": {"Si81–Ge54": 2.37}, "bonded_neighbours_Å": {"Ge54": "Si81 2.37, Ge43 2.45, Ge46 2.45, Ge55 2.50", "Si81": "H82 1.49, H83 1.49, H84 1.49, Ge54 2.37"}, "loewdin_charges_e": {"Ge54": -0.03, "Si81": 0.44, "mean of all atoms": 0.03}, "gap_eV": {"r²SCAN+rVV10": 1.39, "HSE06-D3(BJ)": 1.79}, "band_edges_from_the_vacuum_eV": {"r²SCAN+rVV10": {"highest_filled": -4.92, "lowest_empty": -3.53}, "HSE06-D3(BJ)": {"highest_filled": -5.11, "lowest_empty": -3.32}}, "dipole_e_Å": 0.0}]}, {"sort": "exchange of its H with the face's Ge–H", "equation": "Ge–H* + SiH₃Cl → Ge–SiH₂Cl* + H₂", "reacting_bonds": {"where_the_path's_search_began": "at a GeH bonded to three Ge, with that group's own hydrogen", "bonds_to_form": ["H80–H84", "Si81–Ge56"], "bonds_to_break": ["Ge56–H80", "Si81–H84"]}, "outcome": "One saddle was found on the path.", "values": [{"quantity": "barrier, from the bound molecule to the highest saddle", "eV": {"r²SCAN+rVV10": 1.89, "HSE06-D3(BJ)": 1.91, "optB88-vdW": 1.93, "rev-vdW-DF2": 1.84, "ωB97M-V": 2.29}, "agreement": "The slab's 5 methods with dispersion span 0.45 eV, or 24% of r²SCAN+rVV10's value."}, {"quantity": "energy of the highest saddle, from the reactants apart", "eV": {"r²SCAN+rVV10": 1.61, "HSE06-D3(BJ)": 1.51, "optB88-vdW": 1.59, "rev-vdW-DF2": 1.58, "ωB97M-V": 1.94}, "agreement": "The slab's 5 methods with dispersion agree on the sign, and span 0.43 eV, or 27% of r²SCAN+rVV10's value."}, {"quantity": "reaction energy with all the products on the surface, from the reactants apart", "eV": {"r²SCAN+rVV10": -0.43, "HSE06-D3(BJ)": -0.58, "optB88-vdW": -0.53, "rev-vdW-DF2": -0.45, "ωB97M-V": -0.42}, "agreement": "The slab's 5 methods with dispersion agree on the sign, and span 0.16 eV, or 37% of r²SCAN+rVV10's value."}, {"quantity": "reaction energy with the by-product in the gas, from the reactants apart", "eV": {"r²SCAN+rVV10": -0.37, "HSE06-D3(BJ)": -0.5, "optB88-vdW": -0.47, "rev-vdW-DF2": -0.4, "ωB97M-V": -0.33}, "agreement": "The slab's 5 methods with dispersion agree on the sign, and span 0.17 eV, or 46% of r²SCAN+rVV10's value."}, {"quantity": "desorption energy of the by-product, which includes the surface's relaxation afterwards, with no barrier searched for", "eV": {"r²SCAN+rVV10": 0.05, "HSE06-D3(BJ)": 0.08, "optB88-vdW": 0.06, "rev-vdW-DF2": 0.04, "ωB97M-V": 0.09}, "agreement": "The slab's 5 methods with dispersion agree on the sign, and span 0.05 eV, about a value near zero."}], "states": [{"state": "the saddle", "is": "a saddle", "energy_eV": 1.61, "lengths_Å": {"H80–H84": 1.06, "Si81–Ge56": 2.58, "Ge56–H80": 1.91, "Si81–H84": 1.63}, "angles_deg": {"Ge56–H80–H84": 155, "Si81–H84–H80": 78, "H80–Ge56–Si81": 43, "H84–Si81–Ge56": 84}, "imaginary_wavenumber_per_cm": 963, "bonded_neighbours_Å": {"Ge56": "H80 1.91, Ge41 2.45, Ge48 2.47, Ge51 2.50, Si81 2.58", "H80": "Si81 1.75, Ge56 1.91", "Si81": "H82 1.48, H83 1.48, H84 1.63, H80 1.75, Cl85 2.12, Ge56 2.58", "H84": "Si81 1.63"}, "loewdin_charges_e": {"Ge56": 0.01, "H80": 0.08, "Si81": 0.59, "H84": 0.01, "mean of all atoms": 0.03}, "gap_eV": {"r²SCAN+rVV10": 1.39, "HSE06-D3(BJ)": 1.79}, "dipole_e_Å": -0.09}, {"state": "the path's end", "is": "a minimum", "energy_eV": -0.43, "lengths_Å": {"H80–H84": 0.74, "Si81–Ge56": 2.38, "Ge56–H80": 3.49, "Si81–H84": 3.18}, "bonded_neighbours_Å": {"Ge56": "Si81 2.38, Ge48 2.45, Ge41 2.45, Ge51 2.50", "H80": "H84 0.74", "Si81": "H82 1.48, H83 1.48, Cl85 2.07, Ge56 2.38", "H84": "H80 0.74"}, "loewdin_charges_e": {"Ge56": -0.06, "H80": 0.01, "Si81": 0.65, "H84": 0.05, "mean of all atoms": 0.03}, "gap_eV": {"r²SCAN+rVV10": 1.38, "HSE06-D3(BJ)": 1.78}, "dipole_e_Å": 0.0}, {"state": "the surface after the step", "is": "a minimum", "lengths_Å": {"Si81–Ge56": 2.38}, "bonded_neighbours_Å": {"Ge56": "Si81 2.38, Ge48 2.45, Ge41 2.45, Ge51 2.50", "Si81": "H82 1.48, H83 1.48, Cl85 2.07, Ge56 2.38"}, "loewdin_charges_e": {"Ge56": -0.05, "Si81": 0.65, "mean of all atoms": 0.03}, "gap_eV": {"r²SCAN+rVV10": 1.38, "HSE06-D3(BJ)": 1.78}, "band_edges_from_the_vacuum_eV": {"r²SCAN+rVV10": {"highest_filled": -4.95, "lowest_empty": -3.58}, "HSE06-D3(BJ)": {"highest_filled": -5.14, "lowest_empty": -3.36}}, "dipole_e_Å": -0.02}]}], "other_sorts_that_were_searched": [{"sort": "scission of its Si–Cl bond", "equation": "SiH₃Cl → SiH₃* + Cl*", "outcome": "The potential ranked it behind those above, so DFT didn't follow it."}], "rates": {"about": "Rates are by transition-state theory, from each named method's energies on r²SCAN+rVV10's structures, with a value for each temperature. The spread is the range of the methods' logarithms. rev-vdW-DF2 and optB88-vdW are close kin, so their agreement shows little. Gases are ideal, with their translation, rigid rotation, symmetry number and spin. Calculated vibrations are r²SCAN+rVV10's harmonic ones, of the whole molecule and of the surface's light atoms that it engages. A small imaginary one counts as real, and any under 50 cm⁻¹ is raised to that. Estimated vibrations come from a rule of ours, which turns a gas's rigid motions into soft vibrations and is fitted to calculated ones, so their prefactors are only typical ones. On 919 calculated states, most of them outside that fit, it misses the free energy's thermal part by 12% on average (about 13-fold in a rate at 280 °C), and by far more with bulky ligands, so it's shifted to match a like calculated state where there is one. Every site is taken to cover 0.2 nm², to match the calculated one, to ignore its neighbours and to trap each molecule that strikes it while it's empty. Desorption follows from that by detailed balance. “At once” marks a constant over kT/h, about 10¹³ s⁻¹, where this theory fails and no spread is given. A reaction's rate is how fast an unreacted site is converted for good, if that were its only reaction. A product can fall back until its by-product leaves, or until a further step uses it up, which is assumed to take a second. Only the time that a site spends unreacted is counted, so a rate can exceed that step's. The rate includes the wait for a molecule, so it can't exceed the collisions, and methods that all reach that limit may still differ on the barrier. Tunnelling, other conformers and a weakly bound molecule's free gliding are left out, so the spread isn't the whole error. These are single steps on an ideal face, and not rates of growth.", "celsius": [150, 250, 350, 450], "gas_pressure_Pa": 10, "log10_collisions_with_a_site_per_second": [4.5, 4.5, 4.4, 4.4], "the_whole_molecule": {"vibrations": "calculated", "entropy_of_adsorption_J_per_mol_K_at_250_C_and_1_bar": -133, "desorption": {"log10_rate_constant_per_second": {"r²SCAN+rVV10": ["at once", "at once", "at once", "at once"], "rev-vdW-DF2": ["at once", "at once", "at once", "at once"], "optB88-vdW": [12.5, 13.0, "at once", "at once"], "HSE06-D3(BJ)": [11.6, 12.3, 12.8, 13.1], "ωB97M-V": [12.3, 12.9, "at once", "at once"]}}, "log10_share_of_sites_taken_if_it_did_not_react": {"r²SCAN+rVV10": [-8.7, -9.2, -9.4, -9.6], "rev-vdW-DF2": [-9.0, -9.4, -9.6, -9.8], "optB88-vdW": [-8.0, -8.6, -8.9, -9.2], "HSE06-D3(BJ)": [-7.1, -7.9, -8.4, -8.7], "ωB97M-V": [-7.8, -8.4, -8.8, -9.1], "spread": [1.9, 1.5, 1.2, 1.1]}}, "reactions": [{"equation": "Ge–H* + SiH₃Cl → Ge–Cl* + SiH₄", "vibrations": "calculated", "over_its_transition_state_from_the_bound_molecule": {"log10_prefactor_per_second_at_250_C": 12.7, "arrhenius_activation_energy_eV_at_250_C": {"r²SCAN+rVV10": 1.58, "rev-vdW-DF2": 1.4, "optB88-vdW": 1.37, "HSE06-D3(BJ)": 1.61, "ωB97M-V": 1.68}, "log10_rate_constant_per_second": {"r²SCAN+rVV10": [-6.0, -2.5, 0.0, 1.7], "rev-vdW-DF2": [-3.9, -0.7, 1.4, 3.0], "optB88-vdW": [-3.6, -0.5, 1.6, 3.2], "HSE06-D3(BJ)": [-6.5, -2.8, -0.3, 1.5], "ωB97M-V": [-7.3, -3.5, -0.9, 1.0], "spread": [3.7, 3.0, 2.5, 2.2]}}, "log10_reverse_rate_constant_per_second": {"r²SCAN+rVV10": [-4.7, -1.6, 0.6, 2.1], "rev-vdW-DF2": [-3.4, -0.5, 1.4, 2.8], "optB88-vdW": [-3.4, -0.5, 1.5, 2.9], "HSE06-D3(BJ)": [-4.9, -1.7, 0.4, 2.0], "ωB97M-V": [-5.4, -2.1, 0.1, 1.7], "spread": [2.0, 1.6, 1.4, 1.2]}, "desorption_of_its_by_product": {"log10_rate_constant_per_second": {"r²SCAN+rVV10": ["at once", "at once", "at once", "at once"], "rev-vdW-DF2": ["at once", "at once", "at once", "at once"], "optB88-vdW": [12.7, 12.9, 13.0, 13.1], "HSE06-D3(BJ)": [12.4, 12.7, 12.9, 13.0], "ωB97M-V": [12.5, 12.8, 13.0, 13.0]}}, "log10_chance_that_a_colliding_molecule_reacts_before_it_leaves": {"r²SCAN+rVV10": [-19.3, -16.1, -13.9, -12.3], "rev-vdW-DF2": [-17.4, -14.5, -12.6, -11.2], "optB88-vdW": [-16.1, -13.5, -11.7, -10.4], "HSE06-D3(BJ)": [-18.1, -15.1, -13.1, -11.6], "ωB97M-V": [-19.7, -16.4, -14.2, -12.5], "spread": [3.6, 2.9, 2.5, 2.1]}, "log10_rate_per_site_per_second_if_it_were_the_only_reaction": {"r²SCAN+rVV10": [-14.8, -11.6, -9.5, -7.9], "rev-vdW-DF2": [-12.9, -10.1, -8.2, -6.8], "optB88-vdW": [-11.6, -9.1, -7.3, -6.0], "HSE06-D3(BJ)": [-13.6, -10.7, -8.7, -7.2], "ωB97M-V": [-15.2, -12.0, -9.7, -8.1], "spread": [3.6, 2.9, 2.4, 2.1]}}, {"equation": "Ge–H* + SiH₃Cl → Ge–SiH₃* + HCl", "vibrations": "calculated and estimated", "over_its_transition_state_from_the_bound_molecule": {"log10_prefactor_per_second_at_250_C": 12.9, "log10_rate_constant_per_second": {"r²SCAN+rVV10": [-6.8, -3.0, -0.5, 1.4], "rev-vdW-DF2": [-5.1, -1.6, 0.7, 2.4], "optB88-vdW": [-5.2, -1.7, 0.6, 2.3], "HSE06-D3(BJ)": [-7.1, -3.3, -0.7, 1.2], "ωB97M-V": [-9.4, -5.1, -2.2, -0.1], "spread": [4.3, 3.5, 2.9, 2.5]}}, "log10_rate_per_site_per_second_if_it_were_the_only_reaction": {"r²SCAN+rVV10": [-15.5, -12.2, -9.9, -8.2], "rev-vdW-DF2": [-14.1, -11.0, -8.9, -7.4], "optB88-vdW": [-13.2, -10.3, -8.3, -6.9], "HSE06-D3(BJ)": [-14.3, -11.2, -9.1, -7.5], "ωB97M-V": [-17.2, -13.6, -11.1, -9.2], "spread": [4.0, 3.3, 2.8, 2.3]}}, {"equation": "Ge–H* + SiH₃Cl → Ge–SiH₂Cl* + H₂", "vibrations": "calculated and estimated", "over_its_transition_state_from_the_bound_molecule": {"log10_prefactor_per_second_at_250_C": 12.1, "log10_rate_constant_per_second": {"r²SCAN+rVV10": [-9.8, -5.6, -2.8, -0.7], "rev-vdW-DF2": [-9.2, -5.2, -2.4, -0.4], "optB88-vdW": [-10.3, -6.0, -3.1, -1.0], "HSE06-D3(BJ)": [-10.1, -5.9, -3.0, -0.9], "ωB97M-V": [-14.6, -9.5, -6.0, -3.5], "spread": [5.4, 4.3, 3.6, 3.1]}}, "log10_rate_per_site_per_second_if_it_were_the_only_reaction": {"r²SCAN+rVV10": [-18.5, -14.8, -12.2, -10.3], "rev-vdW-DF2": [-18.2, -14.5, -12.0, -10.1], "optB88-vdW": [-18.3, -14.6, -12.1, -10.2], "HSE06-D3(BJ)": [-17.3, -13.8, -11.4, -9.6], "ωB97M-V": [-22.4, -17.9, -14.9, -12.6], "spread": [5.1, 4.1, 3.5, 3.0]}}]}, "run_times": ["placing of the adsorbate's starts, by geometry alone: 3 s on 4 vCPUs (Intel Xeon).", "relaxations with a learned potential, and not DFT, 2 runs (85 atoms): 2 to 13 s each on one shared H100.", "anneals by molecular dynamics, and relaxations with a learned potential, and not DFT, 4 runs (80 to 85 atoms): 16 to 65 s each on one shared H100.", "search for poses with the learned potential PET-MAD-S 1.6.0 and D3 (85 atoms): 981 s on 16 vCPUs (AMD EPYC).", "r²SCAN+rVV10 relaxation, with the learned potential PET-MAD choosing the steps, 14 runs (80 to 85 atoms): 47 to 165 s each on 16 vCPUs (AMD EPYC, Intel Xeon).", "r²SCAN+rVV10 single point, with a search for lower electronic states, 18 runs (80 to 85 atoms): 82 to 313 s each on 16 vCPUs (AMD EPYC, Intel Xeon).", "r²SCAN+rVV10 relaxation of a molecule in the DFT code, with the learned potential PET-MAD choosing the steps, 4 runs (2 to 5 atoms): 19 to 52 s each on 8 vCPUs (AMD EPYC, Intel Xeon).", "r²SCAN+rVV10 single point of a molecule in the DFT code, with a search for lower electronic states, 4 runs (2 to 5 atoms): 25 to 50 s each on 8 vCPUs (Intel Xeon).", "search for the step's paths with the learned potential PET-MAD and D3(BJ), 4 runs (85 atoms): 560 to 6,243 s each on 16 vCPUs (AMD EPYC, Intel Xeon).", "first guesses at the step's saddles with the learned potential PET-MAD and D3(BJ), 4 runs (85 atoms): 296 to 386 s each on 16 vCPUs (AMD EPYC).", "searches for saddles and their ends with a learned potential, and not DFT, 11 runs (85 atoms): 5 to 190 s each on one shared H100.", "turning groups about their bonds, with no energies, 3 runs: 2 to 3 s each on 4 vCPUs (AMD EPYC, Intel Xeon).", "checks of the proposed structures with the learned potential PET-MAD and D3(BJ), 3 runs (85 atoms): 43 to 69 s each on 8 vCPUs (Intel Xeon).", "r²SCAN+rVV10 search for saddles and their ends in the DFT code, with the learned potential PET-MAD choosing the steps, 3 runs (85 atoms): 484 to 3,417 s each on 32 vCPUs (AMD EPYC, Intel Xeon).", "rev-vdW-DF2 single point of a molecule in the DFT code, with a search for lower electronic states, 4 runs (2 to 5 atoms): 20 to 37 s each on 8 vCPUs (Intel Xeon).", "optB88-vdW single point of a molecule in the DFT code, with a search for lower electronic states, 4 runs (2 to 5 atoms): 19 to 37 s each on 8 vCPUs (Intel Xeon).", "HSE06-D3(BJ) single point of a molecule in the DFT code, with a search for lower electronic states, 4 runs (2 to 5 atoms): 19 to 41 s each on 8 vCPUs (Intel Xeon).", "ωB97M-V single point of a molecule in the DFT code, with a search for lower electronic states, 4 runs (2 to 5 atoms): 51 to 90 s each on 8 vCPUs (Intel Xeon).", "rev-vdW-DF2 single point, with a search for lower electronic states, 2 runs (80 to 85 atoms): 87 to 107 s each on 16 vCPUs (AMD EPYC, Intel Xeon).", "optB88-vdW single point, with a search for lower electronic states, 2 runs (80 to 85 atoms): 117 to 277 s each on 16 vCPUs (AMD EPYC, Intel Xeon).", "HSE06-D3(BJ) single point, with a search for lower electronic states, 2 runs (80 to 85 atoms): 822 to 994 s each on 16 vCPUs (Intel Xeon).", "ωB97M-V single point, with a search for lower electronic states, 2 runs (80 to 85 atoms): 2,201 to 2,312 s each on 16 vCPUs (AMD EPYC).", "rev-vdW-DF2 single points on 4 structures in the DFT code, with a search for lower electronic states, 3 runs (85 atoms): 310 to 520 s each on 16 vCPUs (AMD EPYC, Intel Xeon).", "optB88-vdW single points on 4 structures in the DFT code, with a search for lower electronic states, 3 runs (85 atoms): 317 to 379 s each on 16 vCPUs (AMD EPYC).", "HSE06-D3(BJ) single points on 4 structures in the DFT code, with a search for lower electronic states, 3 runs (85 atoms): 2,682 to 5,208 s each on 16 vCPUs (AMD EPYC, Intel Xeon).", "ωB97M-V single points on 4 structures in the DFT code, with a search for lower electronic states, 3 runs (85 atoms): 8,516 to 15,423 s each on 16 vCPUs (AMD EPYC, Intel Xeon).", "r²SCAN+rVV10 force constants by finite differences in the DFT code, 10 runs (80 to 85 atoms): 168 to 1,537 s each on 16 vCPUs (AMD EPYC, Intel Xeon).", "r²SCAN+rVV10 force constants by finite differences in the DFT code, 2 runs (5 atoms): 81 to 99 s each on 8 vCPUs (AMD EPYC)."]}